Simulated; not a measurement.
{"formula": "BiCuF5", "space_group": "C2/c", "property": "band gap and magnetic moments under pressure", "method": {"name": "r²SCAN, from cells of slightly less and more volume with the shape and atoms relaxed, at 0 K", "program": "dft", "known_error": "In our tests of r²SCAN on nine mostly stiff crystals without moments, the gap's dE/d ln V was on average 1.0 eV from the measured one and its dE/dP 7 meV per GPa, though a soft crystal's error per GPa can be many times that, and those tests say nothing of a magnet's slopes."}, "notes": ["The slopes leave out spin–orbit coupling, which can change them.", "The remaining notes are on the crystal's structure and ground state.", "r²SCAN can choose the wrong magnetic order, or give one to a crystal that really has none."], "caution": "Some of these results are doubtful; see the notes after them.", "values": {"gap_slope_with_pressure_meV_per_GPa": -46.0, "gap_slope_with_log_volume_eV": 3.19, "least_direct_gap_slope_with_log_volume_eV": 3.15, "log_moment_slope_with_log_volume": 0.1, "hydrostatic_bulk_modulus_GPa": 69.4}, "structure": {"cell": {"a": 8.967, "b": 7.137, "c": 7.422, "beta": 114.39}, "sites": [["Bi", "4e", 0, 0.4433, 0.25], ["Cu", "4a", 0, 0, 0], ["F", "4e", 0, 0.0879, 0.25], ["F", "8f", 0.0063, 0.321, 0.949], ["F", "8f", 0.2289, 0.0183, 0.6192]], "relaxed_in": "r²SCAN", "starting_structure": "a calculated one from the Alexandria database"}, "ground_state": {"method": "r²SCAN", "program": "dft", "energy_above_hull_meV_per_atom": 55, "band_gap_eV": 1.49, "band_gap_with_spin_orbit_eV": 1.44, "magnetic_order": "antiferromagnetic"}, "notes_on_the_results": {"notes": ["With 2% less and more volume (steps of 0.02 in ln V), and the shape and atoms relaxed, in the same magnetic order, the pressure changes by +1.51 and −1.27 GPa, which is a bulk modulus of 69.4 GPa. Each 1% of volume changes a by 0.13%, b by 0.67% and c by 0.14%, and the angles too.", "The r²SCAN gap changes by −63 meV when squeezed and by +65 meV when stretched, so dE/d ln V is 3.19 eV and dE/dP is −46.0 meV per GPa.", "The least direct gap changes by −62 meV when squeezed and by +64 meV when stretched, so its dE/d ln V is 3.15 eV and its dE/dP is −45.4 meV per GPa.", "The integral of the spin density's size, which is 0.14 μB per atom, changes by −0.21% when squeezed and by +0.18% when stretched, so d ln m/d ln V is 0.10.", "Its elastic constants didn't settle whether the structure is mechanically stable, and these results are for it with its symmetry kept.", "The remaining notes are on the crystal's structure and ground state.", "Without a U, the gap in r²SCAN of a compound with moments on an open d shell can be several times too narrow."]}, "run_times": {"this_property": ["r²SCAN relaxation in a fixed cell, 9 runs (28 atoms, 120 k-points, spin-polarised): from 39 s (2 steps) to 77 s (6 steps) on 16 vCPUs (AMD EPYC), summing to 9.1 min.", "r²SCAN single point with band energies, 3 runs (28 atoms, 120 k-points, spin-polarised): from 35 s (bands at 42 k-points) to 50 s (bands at 38 k-points) on 16 vCPUs (AMD EPYC), summing to 2.0 min.", "Together these used 3.0 vCPU-hours."]}}